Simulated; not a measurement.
{"formula": "SrNi2V2O8", "space_group": "I4_1cd", "property": "lattice thermal conductivity", "of": {"temperature_K": 600}, "method": {"name": "the phonons' Boltzmann equation with three-phonon, four-phonon and isotope scattering but none by spins, and wave-like tunnelling between branches, on forces from r²SCAN+U", "program": "The DFT code, phono3py 4.13 and FourPhonon 1.3, with our own scripts for the force constants", "known_error": "In our test of r²SCAN near 300 K on 7 crystals with such strongly damped phonons, it was typically a factor of 1.4 from the measured value, and mostly too low. None of those was a metal or a magnet, or held hydrogen."}, "notes": ["The conductivity is a mean over directions, for the perfect lattice as it is at 0 K, whether or not that survives to this temperature.", "The force constants were fitted to the forces in 36 randomly displaced supercells, with Born charges found by perturbation theory with PBEsol+U, on the crystal as relaxed in that, with a U of 6.2 eV on Ni and 2.4 eV on V.", "The forces are those of the antiferromagnetic state that was calculated, at 0 K. Heat that the spins carry is left out, and so is their scattering of phonons. That scattering would lower the lattice's part, above all where the spins are disordered. In our test at 300 K, MnF₂, MnO and MnTe, and NiO and Fe₂O₃ with a U, came out at 0.7 to 1.4 times their measured conductivities, but Cr₂O₃ at 3.4 times.", "The strongest bonds set the cubic forces' share, which says little of a loosely held atom.", "The carriers' medians are weighted by the heat that each mode carries, and that of the free path needn't be the product of the other two. These medians follow whichever modes still carry the heat, so more scattering can raise them.", "Branches are counted from the lowest at each wavevector.", "The phonons' mesh has 90 wavevectors, and a listed mode's share of the heat is that of all its equivalent wavevectors together. The modes nearest Γ also stand for the longer waves that the mesh misses, so their shares, and those of the lowest frequencies, depend on the mesh. The four-phonon rates are sampled at random, so the lifetime and share of a mode that is scattered mostly that way can be far off.", "Tunnelling between branches is in the conductivity, and is left out of the shares of the heat and of the medians.", "The heat capacity and the diffusivity too are the vibrations' alone.", "Wavevectors q are in the reciprocal axes of the conventional cell.", "The remaining notes are on the crystal's structure and ground state.", "In our tests on oxides of divalent Mn or Ni, the gap in r²SCAN with a U was mostly too narrow, by up to 1.8 eV.", "r²SCAN+U can choose the wrong magnetic order, or give one to a crystal that really has none."], "caution": "Some of these results are doubtful; see the notes after them.", "values": {"conductivity_W_per_m_K": 1.4, "conductivity_by_axis_W_per_m_K": {"a": 1.3, "b": 1.3, "c": 1.7}, "isotopically_pure_conductivity_W_per_m_K": 1.4, "conductivity_in_100_nm_grains_W_per_m_K": 1.3, "conductivity_by_axis_within_one_100_nm_grain_W_per_m_K": {"a": 1.2, "b": 1.2, "c": 1.6}, "frequency_below_which_heat_is_carried_in_100_nm_grains_cm-1": {"50%": 55, "90%": 268}, "percent_of_heat_by_the_lowest_three_branches_in_100_nm_grains": 61, "lattice_thermal_diffusivity_mm2_per_s": 0.45, "isochoric_heat_capacity_MJ_per_m3_K": 3.19, "heat_carriers": {"median_free_path_nm": 7.4, "median_speed_km_per_s": 2.6, "median_lifetime_ps": 2.9, "percent_of_heat_capacity_that_carries_half_the_heat": 0.36}, "frequency_below_which_heat_is_carried_cm-1": {"50%": 51, "90%": 248}, "percent_of_heat_by_frequency_cm-1": {"0 to 50": 47, "50 to 100": 25, "100 to 150": 10, "150 to 200": 5, "200 to 250": 3, "250 to 300": 3, "300 to 350": 2, "over 350": 5}, "percent_of_heat_by_branch": {"1": 26, "2": 23, "3": 16, "4": 3, "5": 0, "6": 1, "7 to 156": 31}, "modes_that_carry_the_most_heat": [{"branch": 3, "at": "q = (0, 0, 1/5)", "equivalent_wavevectors": 2, "frequency_cm-1": 44, "speed_km_per_s": 5.0, "lifetime_ps": 8.2, "percent_of_heat": 7.8}, {"branch": 1, "at": "q = (1/3, 0, 1/5)", "equivalent_wavevectors": 8, "frequency_cm-1": 38, "speed_km_per_s": 2.9, "lifetime_ps": 5.6, "percent_of_heat": 6.9}, {"branch": 1, "at": "q = (1/3, 0, 0)", "equivalent_wavevectors": 4, "frequency_cm-1": 29, "speed_km_per_s": 3.1, "lifetime_ps": 6.9, "percent_of_heat": 6.3}, {"branch": 2, "at": "q = (1/3, 0, 1/5)", "equivalent_wavevectors": 8, "frequency_cm-1": 39, "speed_km_per_s": 3.1, "lifetime_ps": 4.4, "percent_of_heat": 6.1}, {"branch": 3, "at": "q = (1/3, 0, 0)", "equivalent_wavevectors": 4, "frequency_cm-1": 52, "speed_km_per_s": 4.7, "lifetime_ps": 3.0, "percent_of_heat": 6.0}, {"branch": 2, "at": "q = (1/3, 0, 0)", "equivalent_wavevectors": 4, "frequency_cm-1": 30, "speed_km_per_s": 3.0, "lifetime_ps": 5.9, "percent_of_heat": 5.1}, {"branch": 1, "at": "q = (0, 0, 1/5)", "equivalent_wavevectors": 2, "frequency_cm-1": 27, "speed_km_per_s": 3.3, "lifetime_ps": 10, "percent_of_heat": 4.2}, {"branch": 2, "at": "q = (0, 0, 1/5)", "equivalent_wavevectors": 2, "frequency_cm-1": 27, "speed_km_per_s": 3.3, "lifetime_ps": 10, "percent_of_heat": 4.2}], "heat_capacity_weighted_anharmonic_linewidth_percent_of_frequency": 5.5, "cubic_forces_at_classical_thermal_displacements_percent_of_harmonic": 21, "four_phonon_percent_of_heat_carrying_phonons_scattering": 16, "tunnelling_percent_of_conductivity": 56}, "structure": {"cell": {"a": 12.179, "c": 8.335}, "sites": [["Sr", "8a", 0, 0, 0], ["Ni", "16b", 0.1666, 0.17, 0.2809], ["V", "16b", 0.0797, 0.2592, 0.9097], ["O", "16b", 0.0037, 0.3521, 0.5035], ["O", "16b", 0.0015, 0.171, 0.3088], ["O", "16b", 0.1605, 0.3314, 0.7741], ["O", "16b", 0.1573, 0.1795, 0.0401]], "relaxed_in": "r²SCAN+U (U = 2.4 eV on Ni and 1 eV on V)", "starting_structure": "a measured one from the Crystallography Open Database"}, "ground_state": {"method": "r²SCAN+U", "program": "dft", "energy_above_hull_meV_per_atom": 0, "magnetic_order": "antiferromagnetic"}, "notes_on_the_results": {"notes": ["The conductivity would be 9% higher without four-phonon scattering, and unchanged in the relaxation-time approximation.", "Our own correction for the longest sound waves, which phono3py's mesh samples poorly, gives 9% of the conductivity.", "The grains' walls are taken to scatter every phonon. The conductivity in grains includes 0.80 W/(m K) of tunnelling, which was calculated again with the walls' scattering added to the modes' widths. The values by axis within one grain include tunnelling.", "Tunnelling isn't calculated again for the mean values without four-phonon scattering and with one isotope of each element, but is held at 0.80 W/(m K).", "By the fitted force constants, the lowest optical mode at Γ is 54 cm⁻¹, with 49% of its kinetic energy on Sr, 23% on O and 23% on V; and the lowest mode of the waves that double the cell, at q = (1/2, 1/2, 0), is 48 cm⁻¹, with 59% of its kinetic energy on Sr, 17% on O, 13% on V and 11% on Ni. A mode can be low because its atoms are heavy, so these shares needn't show which atom is held most loosely.", "At 600 K its phonons are strongly damped. Heat then also shifts their frequencies, which is left out, and can change the value by a third or more.", "A separate calculation of its harmonic spectrum, by frozen waves, found no imaginary mode at its own wavevectors."]}, "run_times": {"this_property": ["Drawing of randomly displaced supercells: 5 s on 4 vCPUs (Intel Xeon).", "r²SCAN+U single point, 40 runs (spin-polarised): from 47 s (156 atoms, 2 k-points) to 11 min (260 atoms, 4 k-points) on 16 vCPUs (Intel Xeon), summing to 2.0 h.", "PBEsol+U single point, 2 runs (52 atoms, spin-polarised): 26 s (3×3×3 k-mesh) and 62 s (81 k-points) on 16 vCPUs (AMD EPYC).", "PBEsol+U relaxation (52 atoms, 3×3×3 k-mesh, spin-polarised, 5 steps): 49 s on 16 vCPUs (AMD EPYC).", "PBEsol+U single point with band energies, 3 runs (52 atoms, 81 k-points, spin-polarised): from 60 s (bands at 14 k-points) to 1.7 min (bands at 26 k-points) on 16 vCPUs (AMD EPYC), summing to 4.3 min.", "PBEsol+U DFPT permittivity and Born charges with their ground state (52 atoms, 3×3×3 k-mesh, further k-points of its own for the field's response, spin-polarised): 11 s on one H100 GPU.", "phono3py and FourPhonon, phonon Boltzmann transport with three-phonon scattering and randomly sampled four-phonon processes, after a fit of force constants to given forces (52 atoms, 90 three-phonon q-points): 10 min on 16 vCPUs (AMD EPYC).", "Together these used 36 vCPU-hours and 11 s of an H100."]}}